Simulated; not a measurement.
{"formula": "Y2RuPdC", "space_group": "P4/mmm", "property": "optical response and colour of a metal", "method": {"name": "r²SCAN", "program": "dft", "known_error": "In our tests on 21 metals, its reflectance near 633 nm missed the measured one by 4 percentage points in the median, but by 19 to 28 in copper, TiN and AuAl₂, and in an earlier test by 38 in VN."}, "notes": ["The spectrum is that of independent particles, without local fields or spin–orbit coupling. The free electrons' damping isn't calculated, but taken as 0.1 eV. The transitions between bands are smeared by 0.1 eV, and their lifetimes, which would smooth peaks and dips, are left out.", "A reflectance is a flat surface's at normal incidence, and the colour is that of its mirror reflection in daylight. They and ε are means over polarisations. The film is free-standing and has that mean ε, and the sunlight is AM1.5G. The sphere is far smaller than the wavelength, and a value for a range is a mean over photon energy. The dip is the lowest clear local minimum from 390 to 750 nm, and its place is only rough.", "The lowest plasmon is taken as the first energy at which ε₁ rises through zero with an ε₂ under 2, or under 5 if that zero is sharp. The strongest peak of energy loss can lie far higher."], "values": {"unscreened_plasma_energy_of_free_electrons_eV": 5.11, "least_unscreened_plasma_energy_over_polarisations_eV": 4.13, "polarisation_of_plasmon_and_onset": "along c", "lowest_plasmon_eV": 7.97, "interband_onset_eV": null, "reflectance_percent": {"450 nm": 39, "550 nm": 42, "633 nm": 49, "650 nm": 50}, "permittivity_at_633_nm": {"ε1": -2.7, "ε2": 10}, "dip_in_reflectance": {"wavelength_nm": 500, "reflectance_percent": 37}, "interband_ε2": {"0.5 eV": 47, "0.75 eV": 28, "1 eV": 15, "1.25 eV": 19, "1.5 eV": 12, "2 eV": 9.7, "3 eV": 9.5, "5 eV": 6.9}, "plasmonic_quality_−ε1/ε2_at_633_nm": 0.26, "colour_CIELAB": {"L*": 71, "a*": 6, "b*": 4, "C*": 7}, "sunlight_absorbed_by_an_opaque_piece_percent": 43, "daylight_through_a_10_nm_film_percent": 42, "width_of_hyperbolic_range_eV": 0.0, "absorption_of_a_small_sphere_in_water_um2_per_um3": {"400 to 700 nm": 23, "700 to 1350 nm": 8.1}, "mean_interband_ε2_from_800_to_2500_nm": 22}, "structure": {"cell": {"a": 4.944, "c": 3.829}, "sites": [["Y", "2e", 0, 0.5, 0.5], ["Ru", "1a", 0, 0, 0], ["Pd", "1c", 0.5, 0.5, 0], ["C", "1b", 0, 0, 0.5]], "relaxed_in": "r²SCAN", "starting_structure": "a calculated one from the Alexandria database"}, "ground_state": {"method": "r²SCAN", "program": "dft", "energy_above_hull_meV_per_atom": 42, "magnetic_order": "none"}, "notes_on_the_results": {"notes": ["The free electrons' plasma energy is 5.11 eV (4.1 across c and 6.6 along c). The plasmon is given for light polarised along c, where the crystal conducts best. That polarisation's ε₁ first rises through zero at 2.23 eV, but with an ε₂ of 12 that is too damped to count as a plasmon. The lowest zero that is sharp, or has little loss, is the plasmon at 7.97 eV. By axis, the lowest plasmons are: none under 8 eV (a zero at 2.36 eV is too damped) across c and 7.97 eV (a zero at 2.23 eV is too damped) along c.", "Up to 8 eV, the mean ε₂ of the transitions between bands has local peaks of 11 at 2.8 eV and 7.7 at 4.0 eV. For light polarised along c, the ε₂ of the transitions between bands is already over 1 at 0.3 eV, the lowest energy that is looked at, so no onset is given. A clear window, in which it stays under 1 just above the plasmon, is looked for only where the plasmon lies under 5 eV.", "The absorption of a small sphere of it in water has no strong, clear peak between 0.5 and 5 eV, but rises to 50 μm² per μm³ by 5 eV. The sphere's plasmon needs ε₁ near −3.5 and a small ε₂.", "From 2.70 eV to 4.15 eV, ε₁ is negative for one polarisation and positive for another, and that is the widest of several such stretches. But to count as hyperbolic it has to be larger in size than ε₂ in both, and no such range is 0.05 eV wide. Within that stretch it comes nearest at 3.53 eV, where ε is 2.3 + 5.6i across c and −2.9 + 7.1i along c."]}, "run_times": {"this_property": ["r²SCAN single point with independent-particle optics (5 atoms, 686 k-points, 80 bands, k·p interpolation between the k-points): 58 s on 4 vCPUs (AMD EPYC)."]}}